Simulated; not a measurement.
{"material": "amorphous SiO₂/largely crystalline HfO₂ with an oxide layer of 50% Dy and 50% Zr, at 10.9×10¹⁴ cations/cm²", "family": "thinner and thicker dipole layers between amorphous silica and largely crystalline hafnia", "design": {"dopant": "Dy", "codopant": "Zr", "share": 50, "cations": 12}, "added_cations_1e14_per_cm2": {"Dy": 5.44, "Zr": 5.44}, "method": "Learned potentials made this structure. NEP89 quenched the two films, and PET-MAD relaxed them, and then, with every mass set to 25 u, melted the middle of the stack at 5000 K, held it at 3200 K for 4.5 ps, cooled it to 1400 K in 9 ps and then to 100 K, and relaxed it. r²SCAN in our DFT code at 500 eV (PAW, Γ point, dipole correction) then relaxed it for up to 12 steps, towards 0.12 eV/Å. Atoms tagged 0 stayed where the potentials put them, and those tagged 2 moved as one body. The undoped stacks' and crystalline oxides' values were calculated beforehand in our DFT code, with the same PAW files. A threshold shift is the vacuum step of a blank, which is the same stack with a layer of HfO₂, less this stack's. The learned potential is poor for open 4f shells, so it melted Y in place of Dy, and only the DFT relaxation tells the two apart. There Dy is trivalent, with its 4f electrons held in the core, so their levels are left out of the gap. The blank's layer has as many cations as this one. What HSE06 adds to the blank is taken from a blank with eight. No cell was tested for whether bonds still join the silica to the hafnia.", "check_against_measurements": "At this dose the method failed its check. With La, Al and Y, mean shifts from the blank were 0.37 V off, where predicting no shift gives 0.29, though the three came out in the measured order. From the stack with no layer, which wasn't the check's zero, they were 0.20 V off. The measured values were interpolated or scaled from other doses, and the other elements and quantities are unchecked at this one. Measured with Dy alone, in other stacks: about −0.25 V from a 1 nm cap, of which an unknown share reached the interface (Van Elshocht et al., Journal of Vacuum Science and Technology B 27, 209, 2009). No measured shift was compared for Zr.", "limits": "There is no silicon channel, gate metal or fixed charge, and the layer was put at the interface by hand. The potentials have no explicit long-range electrostatics. PET-MAD's energies favour large dipoles more than r²SCAN's do, so it probably exaggerates differences between layers. The slab's free faces can set its gap. The melt's height is fixed by an assumed volume for each oxide, which the added thickness mostly repeats.", "note": "This is one small glass. Its step scatters from glass to glass by 0.6 to 1.2 V, depending on the layer, so only the mean of many is a prediction. A state's shares are as our DFT code divides it among the atoms, and another division would give other shares.", "caution": "Some of these results are doubtful; see the notes after them.", "zero_of_the_shifts": "The blank only adds HfO₂ to HfO₂, which should shift nothing, yet its vacuum step lies 0.41 ± 0.05 V from that of the stack with no layer, for an unknown cause. So the zero of these shifts is unsure by about that much, and those from the blank were mostly more negative than the measured ones. This layer's mean shift is negative from the blank and positive from the stack with no layer, so the calculation doesn't show which way it moves a threshold.", "threshold_shift_of_all_cells_V": {"mean": -0.297, "standard_error": 0.068, "cells": 128, "mean_from_the_stack_with_no_layer": 0.113}, "r2SCAN": {"vacuum_step_hafnia_less_silica_eV": -2.045, "slab_gap_eV": 4.077, "highest_filled_state_shares": {"O": 0.94, "Si": 0.03, "Hf": 0.0, "Dy": 0.03, "Zr": 0.0}, "lowest_empty_state_shares": {"O": 0.38, "Si": 0.01, "Hf": 0.18, "Dy": 0.03, "Zr": 0.41}, "threshold_shift_V": 0.241, "largest_force_left_eV_per_angstrom": 0.085, "dopants": {"Dy": {"effective_coordination_number": 4.96, "oxygen_bond_angstrom": 2.241, "share_of_its_oxygens_on_Si": 0.44, "share_of_its_oxygens_on_Hf": 0.37}, "Zr": {"effective_coordination_number": 5.02, "oxygen_bond_angstrom": 2.076, "share_of_its_oxygens_on_Si": 0.31, "share_of_its_oxygens_on_Hf": 0.52}}, "Si_O_Si_bridges": 38, "oxygens_on_one_Si": 20, "O_O_bonds": 0}, "structure_from_the_learned_potentials": {"cell_angstrom": [10.5, 10.5, 31.0], "elements": "O O Si O O O O Si O O O Si O O O Si O Si Si O O O O O O O Si O Si Si O O O Si O O Si O Si O Si O O O O Si O O Si O Si O O O O Si O O Si O O Si Si O O Si Si O Si Si O O O O Hf O O O O O O O O O Hf Hf O Hf Hf O O Hf O Hf O O O Hf O Hf Hf O O O O O O Hf Hf O O O Hf Hf O O Hf O Hf O O Hf O O O Hf O O O O Hf Hf O Hf O O O Hf O O O O Hf Hf Dy O O O O Zr O O Zr O O O O O Dy Zr Dy O Dy Zr O O Dy O O Zr Dy Zr O O O O O", "tags": "100010011000011001001011001001101010111110011001111100111000010011110011221211122212221211122112112121212221221112121211222212211112221121112121111111111111111111111111111111111", "positions_angstrom": [[6.332, 9.08, 10.173], [10.329, 9.98, 5.694], [3.38, 1.358, 6.397], [6.757, 5.049, 8.591], [0.596, 9.565, 10.336], [6.169, 8.656, 5.894], [4.841, 9.188, 8.076], [3.309, 9.064, 12.043], [6.735, 4.731, 11.046], [3.032, 5.545, 5.469], [8.821, 7.913, 5.77], [7.364, 7.682, 6.437], [7.902, 3.769, 6.622], [8.815, 5.39, 12.391], [2.91, 2.141, 10.56], [0.332, 0.782, 6.512], [10.494, 8.426, 7.802], [4.05, 2.113, 9.45], [10.331, 9.633, 8.892], [9.469, 2.91, 8.618], [4.957, 5.787, 14.174], [4.723, 3.605, 9.218], [4.79, 6.087, 10.353], [5.122, 0.879, 9.783], [10.488, 4.592, 6.914], [1.016, 7.548, 5.503], [10.155, 3.758, 9.831], [3.54, 8.05, 6.131], [9.413, 3.357, 7.058], [8.172, 5.539, 10.938], [6.311, 2.386, 15.767], [0.295, 0.471, 8.116], [10.38, 2.947, 11.165], [10.304, 8.426, 6.172], [1.819, 8.445, 12.231], [1.853, 0.997, 6.077], [0.412, 9.192, 11.923], [7.787, 7.105, 10.603], [6.498, 8.504, 21.033], [3.244, 0.064, 12.676], [6.662, 2.004, 14.18], [9.912, 2.078, 6.19], [6.963, 6.157, 6.134], [9.191, 5.062, 9.848], [1.034, 4.5, 9.385], [3.625, 4.202, 6.235], [1.872, 6.428, 7.634], [0.296, 0.074, 12.8], [7.632, 8.358, 9.542], [3.766, 9.192, 10.506], [5.615, 4.864, 9.764], [9.066, 8.996, 14.96], [3.558, 1.579, 8.004], [3.666, 2.724, 5.546], [4.269, 8.167, 12.973], [4.984, 9.773, 9.588], [6.674, 4.195, 17.888], [4.324, 0.111, 5.93], [2.386, 6.914, 6.151], [5.187, 4.408, 6.602], [7.48, 7.823, 8.037], [8.88, 7.818, 13.778], [4.714, 9.126, 6.475], [2.556, 3.998, 7.458], [9.67, 8.296, 12.42], [0.452, 6.204, 15.551], [3.835, 0.847, 14.004], [6.247, 9.294, 17.416], [6.7, 4.818, 6.98], [1.29, 4.928, 7.87], [9.744, 6.576, 14.454], [8.797, 9.481, 9.455], [6.389, 5.841, 25.467], [1.139, 8.595, 23.706], [2.408, 3.173, 19.606], [1.13, 5.868, 23.515], [5.146, 8.298, 20.171], [9.771, 9.009, 18.04], [6.182, 1.961, 21.425], [4.643, 8.597, 23.694], [4.641, 0.622, 23.509], [6.389, 0.591, 25.462], [8.029, 4.672, 15.745], [2.886, 5.843, 25.461], [9.891, 9.715, 24.004], [8.137, 1.878, 25.099], [9.746, 2.1, 21.753], [8.138, 7.127, 25.096], [0.911, 0.869, 21.45], [1.115, 10.136, 19.778], [2.972, 4.883, 21.775], [4.639, 1.88, 25.093], [4.637, 3.346, 23.704], [4.321, 1.191, 21.368], [6.427, 4.719, 21.724], [9.888, 8.28, 25.531], [7.511, 7.084, 17.525], [8.041, 1.056, 21.339], [6.386, 8.282, 25.518], [4.608, 6.136, 21.445], [4.638, 7.132, 25.088], [8.495, 5.272, 19.686], [6.386, 3.032, 25.528], [4.35, 3.009, 20.004], [1.134, 3.343, 23.703], [9.886, 5.838, 25.467], [8.145, 8.592, 23.706], [9.912, 8.807, 20.126], [9.884, 4.462, 23.996], [9.885, 3.03, 25.524], [8.843, 0.172, 19.737], [9.836, 4.77, 21.856], [8.212, 6.201, 21.469], [2.885, 4.463, 23.996], [9.941, 9.914, 21.895], [2.892, 8.282, 25.518], [8.591, 5.32, 17.581], [9.892, 0.59, 25.476], [9.754, 3.578, 20.19], [2.846, 10.059, 21.851], [2.886, 3.031, 25.523], [2.892, 9.714, 23.993], [8.144, 0.616, 23.518], [4.64, 5.867, 23.511], [6.399, 7.242, 22.048], [1.137, 1.878, 25.095], [2.893, 0.59, 25.46], [9.915, 7.248, 21.542], [8.596, 0.611, 16.728], [6.55, 9.926, 21.766], [5.521, 7.458, 18.213], [6.389, 4.463, 23.998], [8.135, 3.339, 23.704], [1.136, 7.129, 25.095], [7.973, 2.669, 19.944], [1.147, 7.648, 19.832], [8.136, 5.866, 23.515], [1.244, 6.167, 21.301], [6.083, 1.595, 18.444], [7.777, 0.86, 14.101], [1.134, 0.62, 23.515], [0.558, 4.62, 15.144], [6.395, 9.715, 23.993], [6.181, 3.685, 19.927], [5.729, 6.654, 12.308], [1.803, 7.024, 15.354], [10.242, 6.263, 17.005], [2.527, 2.14, 21.429], [3.01, 7.353, 21.379], [8.216, 8.988, 16.886], [2.387, 2.219, 17.871], [4.911, 6.435, 16.666], [7.537, 2.295, 17.437], [7.347, 7.51, 13.563], [3.719, 8.576, 18.058], [5.252, 5.737, 19.566], [2.699, 2.029, 14.031], [10.081, 2.522, 13.957], [4.559, 0.291, 17.558], [9.059, 4.289, 14.025], [1.49, 1.895, 12.083], [0.632, 2.136, 19.746], [3.804, 7.567, 15.122], [2.868, 8.904, 19.989], [7.219, 3.405, 13.608], [7.846, 8.055, 20.229], [0.048, 0.764, 18.048], [3.853, 3.833, 16.053], [5.253, 1.502, 13.558], [9.718, 0.652, 14.58], [1.858, 2.93, 15.814], [5.515, 4.627, 15.74], [3.963, 0.23, 19.671], [1.095, 4.726, 19.816], [0.635, 0.976, 15.976], [9.408, 3.334, 17.943], [3.944, 10.393, 15.321]]}, "structure_after_r2SCAN": {"cell_angstrom": [10.5, 10.5, 31.0], "elements": "O O Si O O O O Si O O O Si O O O Si O Si Si O O O O O O O Si O Si Si O O O Si O O Si O Si O Si O O O O Si O O Si O Si O O O O Si O O Si O O Si Si O O Si Si O Si Si O O O O Hf O O O O O O O O O Hf Hf O Hf Hf O O Hf O Hf O O O Hf O Hf Hf O O O O O O Hf Hf O O O Hf Hf O O Hf O Hf O O Hf O O O Hf O O O O Hf Hf O Hf O O O Hf O O O O Hf Hf Dy O O O O Zr O O Zr O O O O O Dy Zr Dy O Dy Zr O O Dy O O Zr Dy Zr O O O O O", "tags": "100010011000011001001011001001101010111110011001111100111000010011110011221211122212221211122112112121212221221112121211222212211112221121112121111111111111111111111111111111111", "positions_angstrom": [[6.332, 9.104, 10.173], [10.329, 9.98, 5.694], [3.38, 1.358, 6.397], [6.757, 5.049, 8.591], [0.649, 9.591, 10.298], [6.169, 8.656, 5.894], [4.841, 9.188, 8.076], [3.362, 9.174, 12.021], [6.763, 4.745, 11.031], [3.032, 5.545, 5.469], [8.821, 7.913, 5.77], [7.364, 7.682, 6.437], [7.902, 3.769, 6.622], [8.878, 5.5, 12.307], [2.891, 2.172, 10.511], [0.332, 0.782, 6.512], [10.494, 8.426, 7.802], [4.056, 2.12, 9.434], [10.331, 9.633, 8.892], [9.469, 2.91, 8.618], [5.05, 5.935, 14.108], [4.723, 3.605, 9.218], [4.815, 6.102, 10.346], [5.133, 0.899, 9.778], [10.488, 4.592, 6.914], [1.016, 7.548, 5.503], [10.13, 3.801, 9.809], [3.54, 8.05, 6.131], [9.413, 3.357, 7.058], [8.178, 5.572, 10.877], [6.47, 2.488, 15.713], [0.295, 0.471, 8.116], [10.314, 3.049, 11.181], [10.304, 8.426, 6.172], [1.878, 8.562, 12.262], [1.853, 0.997, 6.077], [0.48, 9.291, 11.886], [7.766, 7.136, 10.584], [6.575, 8.863, 20.857], [3.35, 0.191, 12.597], [6.789, 2.124, 14.115], [9.912, 2.078, 6.19], [6.963, 6.157, 6.134], [9.182, 5.118, 9.761], [1.034, 4.504, 9.386], [3.625, 4.202, 6.235], [1.872, 6.428, 7.634], [0.366, 0.188, 12.735], [7.629, 8.387, 9.528], [3.759, 9.22, 10.468], [5.622, 4.863, 9.767], [9.187, 9.147, 14.863], [3.558, 1.579, 8.004], [3.666, 2.724, 5.546], [4.358, 8.3, 12.935], [4.988, 9.798, 9.57], [6.761, 4.378, 17.755], [4.324, 0.111, 5.93], [2.386, 6.914, 6.151], [5.187, 4.408, 6.602], [7.48, 7.823, 8.037], [8.953, 7.96, 13.698], [4.714, 9.126, 6.475], [2.556, 3.998, 7.458], [9.708, 8.419, 12.324], [0.543, 6.386, 15.453], [3.944, 1.045, 13.871], [6.366, 9.524, 17.238], [6.7, 4.818, 6.98], [1.29, 4.928, 7.87], [9.86, 6.733, 14.331], [8.803, 9.499, 9.459], [6.462, 6.239, 25.295], [1.212, 8.993, 23.535], [2.474, 3.527, 19.436], [1.204, 6.266, 23.343], [5.224, 8.624, 20.007], [9.896, 9.296, 17.907], [6.252, 2.333, 21.275], [4.716, 8.995, 23.523], [4.714, 1.02, 23.338], [6.462, 0.989, 25.291], [8.089, 4.924, 15.61], [2.959, 6.241, 25.289], [9.964, 10.113, 23.832], [8.21, 2.276, 24.928], [9.818, 2.462, 21.611], [8.211, 7.525, 24.925], [1.01, 1.224, 21.288], [1.205, 10.474, 19.627], [3.062, 5.258, 21.606], [4.712, 2.278, 24.922], [4.71, 3.744, 23.532], [4.404, 1.525, 21.144], [6.498, 5.094, 21.589], [9.962, 8.678, 25.36], [7.617, 7.326, 17.401], [8.128, 1.403, 21.159], [6.46, 8.68, 25.347], [4.691, 6.522, 21.291], [4.712, 7.53, 24.916], [8.53, 5.576, 19.538], [6.46, 3.43, 25.356], [4.429, 3.325, 19.772], [1.208, 3.741, 23.532], [9.959, 6.236, 25.295], [8.218, 8.99, 23.534], [10.008, 9.16, 19.956], [9.957, 4.86, 23.825], [9.958, 3.428, 25.352], [8.939, 0.55, 19.536], [9.903, 5.15, 21.7], [8.285, 6.562, 21.294], [2.958, 4.861, 23.825], [9.994, 10.303, 21.718], [2.965, 8.68, 25.346], [8.666, 5.542, 17.426], [9.965, 0.988, 25.304], [9.836, 3.914, 20.065], [2.929, 10.424, 21.678], [2.959, 3.429, 25.352], [2.965, 10.112, 23.821], [8.217, 1.014, 23.347], [4.713, 6.265, 23.339], [6.485, 7.627, 21.9], [1.21, 2.276, 24.924], [2.966, 0.988, 25.289], [9.989, 7.613, 21.363], [8.761, 0.855, 16.575], [6.62, 10.293, 21.576], [5.634, 7.701, 18.063], [6.462, 4.861, 23.826], [8.208, 3.737, 23.532], [1.209, 7.527, 24.924], [8.054, 3.003, 19.794], [1.236, 7.983, 19.658], [8.209, 6.264, 23.343], [1.323, 6.536, 21.126], [6.22, 1.72, 18.408], [7.887, 0.969, 13.995], [1.207, 1.018, 23.343], [0.642, 4.8, 15.085], [6.468, 10.113, 23.821], [6.263, 4.019, 19.812], [5.798, 6.793, 12.234], [1.908, 7.184, 15.28], [10.314, 6.506, 16.895], [2.632, 2.496, 21.258], [3.09, 7.727, 21.224], [8.341, 9.212, 16.765], [2.323, 2.553, 17.732], [5.018, 6.586, 16.593], [7.662, 2.447, 17.426], [7.422, 7.637, 13.517], [3.841, 8.828, 17.879], [5.375, 6.057, 19.435], [2.814, 2.228, 13.855], [10.235, 2.675, 13.916], [4.725, 0.501, 17.36], [9.167, 4.436, 13.934], [1.489, 2.029, 12.032], [0.718, 2.481, 19.637], [3.906, 7.713, 15.057], [2.958, 9.236, 19.793], [7.363, 3.523, 13.555], [7.918, 8.42, 20.047], [0.203, 1.115, 17.904], [4.004, 3.898, 15.923], [5.375, 1.687, 13.455], [9.828, 0.807, 14.514], [1.954, 3.107, 15.629], [5.638, 4.771, 15.658], [3.99, 0.551, 19.456], [1.162, 5.076, 19.676], [0.817, 1.118, 15.841], [9.507, 3.584, 17.82], [4.038, 10.647, 15.217]]}, "notes_on_the_results": {"known_limit": "Where our DFT code holds a lanthanide's 4f shell in the core, it uses pslibrary's PAW files with an added f projector. That projector was set by agreement with VASP, so a repeat in VASP isn't wholly independent. "}, "run_times": ["melt and quench of 2 cells with the learned potential PET-MAD, 64 runs (177 atoms): 2,281 to 5,021 s each on 4 vCPUs (AMD EPYC, Intel Xeon).", "r²SCAN relaxation in our DFT code, 128 runs (177 atoms): 111 to 1,542 s each on 16 vCPUs (AMD EPYC, Intel Xeon).", "HSE06 single point in our DFT code, 4 runs (177 atoms): 526 to 774 s each on 16 vCPUs (AMD EPYC)."]}